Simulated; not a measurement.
{"material": "amorphous SiO₂/largely crystalline HfO₂ with an oxide layer of 75% Ca and 25% Sr", "family": "dipole layers between amorphous silica and largely crystalline hafnia", "design": {"dopant": "Sr", "codopant": "Ca", "share": 75}, "added_cations_1e14_per_cm2": {"Ca": 5.44, "Sr": 1.81}, "method": "Learned potentials made this structure. NEP89 quenched the two films, and PET-MAD relaxed them, and then, with every mass set to 25 u, melted the middle of the stack at 5000 K, held it at 3200 K for 4.5 ps, cooled it to 1400 K in 9 ps and then to 100 K, and relaxed it. r²SCAN at 500 eV (PAW, Γ point, dipole correction) then relaxed it for up to 12 steps, towards 0.12 eV/Å. Atoms tagged 0 stayed where the potentials put them, and those tagged 2 moved as one body. The undoped stacks' and crystalline oxides' values were calculated beforehand in the DFT code, with the same PAW files. A threshold shift is the vacuum step of a blank, which is the same stack with a layer of HfO₂, less this stack's.", "check_against_measurements": "This method missed its check: for six elements, differences between mean shifts were 0.32 V off, where 0.25 was allowed and predicting no change gives 0.44. That supports a large change's direction, and not its size. The other quantities are unchecked. No measured shift was compared for Ca. Measured with Sr alone, in other stacks: the most negative of five caps of unknown dose (Kirsch et al., Applied Physics Letters, 2008), whose shifts were 0.25 to 0.6 V in size (Sivasubramani et al., VLSI Symposium 2007).", "limits": "There is no silicon channel, gate metal or fixed charge, and the layer was put at the interface by hand. The potentials have no explicit long-range electrostatics. PET-MAD's energies favour large dipoles more than r²SCAN's do, so it probably exaggerates differences between layers. The slab's free faces can set its gap. The melt's height is fixed by an assumed volume for each oxide, which the added thickness mostly repeats.", "note": "This is one small glass. Its step scatters from glass to glass by 0.6 to 1.2 V, depending on the layer, so only the mean of many is a prediction. A state's shares are as the DFT code divides it among the atoms, and another division would give other shares.", "zero_of_the_shifts": "The blank only adds HfO₂ to HfO₂, which should shift nothing, yet its vacuum step lies 0.26 ± 0.05 V from that of the stack with no layer, for an unknown cause. So the zero of these shifts is unsure by about that much, and those from the blank were mostly more negative than the measured ones.", "threshold_shift_of_all_cells_V": {"mean": -0.994, "standard_error": 0.088, "cells": 128, "mean_from_the_stack_with_no_layer": -0.729}, "r2SCAN": {"vacuum_step_hafnia_less_silica_eV": -1.273, "slab_gap_eV": 4.091, "highest_filled_state_shares": {"O": 0.95, "Si": 0.02, "Hf": 0.0, "Ca": 0.02, "Sr": 0.01}, "lowest_empty_state_shares": {"O": 0.39, "Si": 0.0, "Hf": 0.61, "Ca": 0.0, "Sr": 0.0}, "threshold_shift_V": -0.371, "largest_force_left_eV_per_angstrom": 0.104, "dopants": {"Ca": {"effective_coordination_number": 4.9, "oxygen_bond_angstrom": 2.383, "share_of_its_oxygens_on_Si": 0.91, "share_of_its_oxygens_on_Hf": 0.27}, "Sr": {"effective_coordination_number": 5.83, "oxygen_bond_angstrom": 2.627, "share_of_its_oxygens_on_Si": 0.73, "share_of_its_oxygens_on_Hf": 0.55}}, "Si_O_Si_bridges": 39, "oxygens_on_one_Si": 19, "O_O_bonds": 0}, "structure_from_the_learned_potentials": {"cell_angstrom": [10.5, 10.5, 28.0], "elements": "O Si Si O O Si Si O O Si O O Si O O O O O Si O O O O O O O O O Si O O Si O O O Si Si O O O Si O O O Si O O Si O O Si Si Si O Si O O O O Si O O Si Si Si O Si Si O O O O O O Hf O Hf Hf O O O O Hf Hf O Hf O O O O O O Hf Hf O O Hf Hf O O Hf O O Hf Hf O O O O Hf Hf O O Hf O O Hf O O O O O Hf O O Hf O Hf O Hf O O O O Hf O O O Hf O O O O Hf Ca Ca Ca O O O Sr O Ca O Sr O O Ca O Ca", "tags": "0111010000010110100011110101010100000000111101111010001110010101110110011122112221212211122212112211221222211112112111221212121112222212112211211111111111111111", "positions_angstrom": [[0.079, 10.281, 7.356], [6.0, 8.642, 15.9], [5.419, 3.605, 11.179], [0.952, 3.464, 9.48], [1.404, 2.57, 7.152], [6.945, 3.806, 8.694], [5.028, 10.358, 6.72], [2.867, 2.865, 5.042], [10.083, 4.404, 7.375], [9.795, 4.608, 5.764], [2.537, 8.238, 8.124], [8.364, 3.885, 9.457], [1.362, 2.436, 5.53], [7.713, 5.448, 17.605], [4.355, 0.016, 10.693], [9.0, 10.304, 5.196], [9.147, 8.594, 11.513], [5.268, 10.115, 8.299], [1.043, 3.939, 7.952], [8.203, 4.44, 5.413], [8.759, 9.166, 8.997], [7.415, 7.108, 10.125], [2.105, 1.223, 10.3], [0.868, 8.768, 10.108], [4.459, 1.349, 6.416], [0.798, 9.812, 12.667], [0.972, 0.906, 5.14], [5.022, 7.88, 9.821], [0.024, 10.211, 5.718], [9.725, 4.013, 15.825], [4.045, 9.175, 6.187], [3.419, 1.253, 11.274], [6.815, 3.069, 7.196], [0.403, 8.743, 5.197], [2.076, 5.134, 7.557], [9.358, 0.05, 8.408], [3.682, 5.298, 7.779], [0.218, 3.483, 5.003], [10.279, 6.094, 5.314], [7.656, 1.917, 5.077], [5.644, 6.293, 9.775], [7.296, 3.619, 15.375], [6.244, 3.214, 12.502], [3.948, 2.859, 11.2], [0.621, 7.326, 5.937], [4.051, 5.584, 9.333], [3.191, 0.979, 12.836], [5.301, 9.522, 9.825], [6.772, 9.662, 10.548], [2.228, 7.192, 5.726], [3.167, 5.395, 14.588], [4.264, 2.882, 5.888], [7.805, 0.562, 5.942], [8.265, 0.832, 7.487], [0.321, 8.608, 11.717], [5.98, 3.026, 9.746], [6.467, 5.409, 8.563], [6.435, 10.212, 5.938], [4.238, 3.925, 7.145], [8.764, 3.576, 14.568], [4.31, 6.599, 7.025], [0.893, 6.286, 9.636], [3.308, 7.849, 6.735], [0.68, 1.984, 10.231], [1.178, 7.698, 8.903], [9.992, 1.083, 9.512], [7.058, 3.302, 5.625], [8.003, 8.616, 10.368], [8.747, 4.799, 13.477], [5.545, 3.432, 5.008], [0.199, 7.421, 7.522], [0.196, 2.444, 11.669], [9.552, 7.324, 19.322], [4.472, 1.954, 17.219], [4.141, 3.777, 21.471], [0.259, 3.78, 22.945], [5.656, 8.989, 18.887], [3.101, 7.099, 17.631], [5.556, 5.532, 20.988], [3.026, 5.527, 21.183], [2.701, 0.276, 22.994], [9.587, 9.143, 17.371], [6.804, 2.026, 22.571], [0.295, 5.738, 18.739], [8.278, 5.527, 21.183], [6.805, 9.026, 22.571], [2.062, 5.16, 17.918], [1.968, 2.406, 17.741], [6.949, 3.598, 18.979], [7.95, 7.276, 22.995], [5.51, 3.78, 22.943], [5.554, 2.03, 20.986], [3.477, 3.817, 17.434], [1.556, 9.025, 22.573], [7.087, 1.757, 17.25], [9.904, 3.854, 19.116], [1.555, 5.526, 22.574], [4.142, 7.277, 21.472], [9.585, 1.816, 17.376], [3.701, 4.042, 15.421], [1.555, 2.026, 22.571], [0.259, 0.28, 22.944], [6.905, 0.182, 19.265], [9.392, 3.777, 21.471], [9.391, 7.279, 21.471], [0.259, 7.282, 22.947], [0.304, 2.031, 20.988], [6.998, 9.338, 17.08], [9.614, 0.282, 19.41], [8.239, 3.494, 17.255], [6.047, 5.474, 18.9], [3.028, 9.026, 21.183], [4.682, 5.557, 17.471], [8.337, 0.246, 17.833], [7.951, 0.276, 22.994], [2.65, 0.53, 15.527], [8.348, 7.381, 17.384], [4.416, 3.675, 19.302], [2.7, 7.274, 22.996], [3.027, 2.029, 21.182], [6.92, 7.391, 18.914], [8.277, 9.028, 21.183], [2.91, 0.497, 17.45], [2.701, 3.776, 22.997], [4.327, 6.043, 13.691], [9.391, 0.278, 21.47], [4.769, 8.38, 17.013], [5.752, 1.914, 18.846], [4.34, 0.175, 19.15], [4.14, 0.278, 21.47], [5.509, 0.281, 22.944], [0.306, 5.532, 20.989], [8.277, 2.028, 21.181], [5.508, 7.28, 22.947], [0.578, 8.992, 18.812], [0.306, 9.03, 20.987], [0.834, 7.228, 12.414], [10.114, 6.467, 16.965], [6.806, 5.526, 22.573], [5.556, 9.03, 20.988], [4.345, 7.382, 19.359], [9.132, 2.187, 13.875], [7.951, 3.776, 22.996], [0.377, 1.973, 18.879], [9.138, 5.931, 9.038], [1.992, 5.49, 11.488], [0.15, 5.918, 14.642], [1.891, 4.895, 13.703], [2.614, 6.593, 15.632], [5.648, 5.289, 11.135], [4.874, 1.719, 14.629], [1.54, 0.286, 18.989], [0.843, 1.373, 13.574], [5.429, 9.584, 14.764], [2.969, 9.106, 14.04], [2.2, 8.974, 17.413], [1.615, 7.268, 19.106], [8.519, 3.04, 11.75], [6.997, 7.358, 15.635], [6.44, 5.38, 13.913]]}, "structure_after_r2SCAN": {"cell_angstrom": [10.5, 10.5, 28.0], "elements": "O Si Si O O Si Si O O Si O O Si O O O O O Si O O O O O O O O O Si O O Si O O O Si Si O O O Si O O O Si O O Si O O Si Si Si O Si O O O O Si O O Si Si Si O Si Si O O O O O O Hf O Hf Hf O O O O Hf Hf O Hf O O O O O O Hf Hf O O Hf Hf O O Hf O O Hf Hf O O O O Hf Hf O O Hf O O Hf O O O O O Hf O O Hf O Hf O Hf O O O O Hf O O O Hf O O O O Hf Ca Ca Ca O O O Sr O Ca O Sr O O Ca O Ca", "tags": "0111010000010110100011110101010100000000111101111010001110010101110110011122112221212211122212112211221222211112112111221212121112222212112211211111111111111111", "positions_angstrom": [[0.079, 10.281, 7.356], [5.398, 8.397, 15.392], [5.268, 3.55, 11.024], [0.909, 3.489, 9.476], [1.404, 2.57, 7.152], [6.911, 3.829, 8.647], [5.028, 10.358, 6.72], [2.867, 2.865, 5.042], [10.083, 4.404, 7.375], [9.795, 4.608, 5.764], [2.537, 8.238, 8.124], [8.328, 3.906, 9.396], [1.362, 2.436, 5.53], [7.171, 5.224, 17.181], [4.237, 0.02, 10.628], [9.0, 10.304, 5.196], [9.021, 8.432, 11.417], [5.268, 10.115, 8.299], [1.043, 3.939, 7.952], [8.203, 4.44, 5.413], [8.675, 9.183, 8.959], [7.285, 7.094, 10.009], [1.964, 1.183, 10.169], [0.729, 8.793, 9.996], [4.459, 1.349, 6.416], [0.54, 9.888, 12.454], [0.972, 0.906, 5.14], [4.933, 7.875, 9.823], [0.024, 10.211, 5.718], [9.24, 3.846, 15.536], [4.045, 9.175, 6.187], [3.27, 1.27, 11.138], [6.815, 3.069, 7.196], [0.403, 8.743, 5.197], [2.076, 5.134, 7.557], [9.358, 0.05, 8.408], [3.682, 5.298, 7.779], [0.218, 3.483, 5.003], [10.279, 6.094, 5.314], [7.656, 1.917, 5.077], [5.622, 6.303, 9.735], [6.832, 3.475, 14.946], [5.971, 3.042, 12.362], [3.775, 2.876, 10.914], [0.621, 7.326, 5.937], [4.011, 5.584, 9.336], [3.014, 1.072, 12.692], [5.21, 9.515, 9.814], [6.681, 9.643, 10.551], [2.228, 7.192, 5.726], [2.682, 5.088, 14.146], [4.264, 2.882, 5.888], [7.805, 0.562, 5.942], [8.265, 0.832, 7.487], [0.179, 8.608, 11.585], [5.974, 2.975, 9.668], [6.381, 5.394, 8.499], [6.435, 10.212, 5.938], [4.238, 3.925, 7.145], [8.353, 3.453, 14.218], [4.31, 6.599, 7.025], [0.914, 6.297, 9.616], [3.308, 7.849, 6.735], [0.582, 2.008, 10.202], [1.166, 7.701, 8.869], [9.874, 1.114, 9.512], [7.058, 3.302, 5.625], [7.888, 8.594, 10.283], [8.386, 4.679, 13.141], [5.545, 3.432, 5.008], [0.199, 7.421, 7.522], [0.035, 2.469, 11.599], [8.894, 7.066, 18.781], [3.831, 1.688, 16.728], [3.454, 3.516, 20.932], [-0.428, 3.519, 22.407], [5.008, 8.749, 18.364], [2.47, 6.845, 17.146], [4.869, 5.271, 20.449], [2.34, 5.266, 20.644], [2.014, 0.014, 22.455], [8.949, 8.919, 16.846], [6.117, 1.765, 22.033], [-0.367, 5.477, 18.164], [7.591, 5.266, 20.644], [6.118, 8.764, 22.033], [1.407, 4.923, 17.341], [1.338, 2.178, 17.309], [6.296, 3.347, 18.479], [7.263, 7.014, 22.456], [4.823, 3.519, 22.404], [4.866, 1.769, 20.447], [2.84, 3.564, 16.96], [0.869, 8.763, 22.034], [6.438, 1.529, 16.704], [9.228, 3.587, 18.592], [0.868, 5.265, 22.035], [3.455, 7.016, 20.934], [8.958, 1.544, 16.849], [3.236, 3.776, 14.985], [0.868, 1.765, 22.032], [-0.428, 0.018, 22.406], [6.249, -0.062, 18.726], [8.705, 3.516, 20.932], [8.704, 7.017, 20.933], [-0.428, 7.02, 22.409], [-0.382, 1.77, 20.449], [6.377, 9.076, 16.568], [8.935, 0.032, 18.882], [7.659, 3.257, 16.831], [5.446, 5.247, 18.406], [2.341, 8.765, 20.644], [4.076, 5.302, 17.012], [7.696, 0.006, 17.296], [7.264, 0.014, 22.455], [1.869, 0.312, 15.14], [7.729, 7.158, 16.872], [3.75, 3.399, 18.795], [2.013, 7.012, 22.457], [2.34, 1.767, 20.643], [6.274, 7.168, 18.395], [7.59, 8.766, 20.644], [2.252, 0.262, 17.003], [2.014, 3.515, 22.458], [3.788, 5.63, 13.105], [8.704, 0.016, 20.931], [4.134, 8.156, 16.466], [5.109, 1.664, 18.331], [3.686, -0.084, 18.654], [3.453, 0.016, 20.932], [4.822, 0.02, 22.405], [-0.381, 5.27, 20.45], [7.59, 1.767, 20.643], [4.822, 7.019, 22.408], [-0.073, 8.712, 18.282], [-0.382, 8.769, 20.448], [0.797, 7.294, 12.318], [9.534, 6.337, 16.423], [6.119, 5.265, 22.034], [4.869, 8.769, 20.45], [3.691, 7.151, 18.83], [8.721, 2.04, 13.58], [7.264, 3.515, 22.457], [-0.282, 1.708, 18.366], [9.176, 5.904, 9.128], [2.079, 5.408, 11.325], [-0.259, 5.813, 14.193], [1.37, 4.594, 13.333], [2.178, 6.345, 15.128], [5.645, 5.221, 11.054], [4.817, 1.638, 14.307], [0.858, 0.018, 18.487], [0.601, 1.406, 13.497], [4.919, 9.376, 14.254], [2.462, 8.956, 13.735], [1.569, 8.702, 16.931], [0.949, 6.979, 18.6], [8.292, 2.743, 11.463], [6.356, 7.086, 15.131], [6.042, 5.262, 13.517]]}, "run_times": ["melt and quench of 2 cells with the learned potential PET-MAD, 64 runs (160 atoms): 1,913 to 5,039 s each on 4 vCPUs (AMD EPYC, Intel Xeon).", "r²SCAN relaxation, 128 runs (160 atoms): 140 to 830 s each on 16 vCPUs (AMD EPYC, Intel Xeon).", "HSE06 single point, 4 runs (160 atoms): 437 to 638 s each on 16 vCPUs (AMD EPYC)."]}